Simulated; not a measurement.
{"formula": "Ti4Mn2In5", "space_group": "P2/m", "property": "Bader charges", "method": {"name": "r²SCAN, with Bader's analysis of the density", "program": "our DFT code", "known_error": "In our tests on over 100 crystals, our DFT code's and VASP's mean charges of an element differed by 0.01 e in the median, and by about 0.3 e at most, in perchlorates, where our DFT code's match a calculation with all the electrons."}, "notes": ["Sites are numbered by element in the order of the structure's list, and are given only where an element's atoms differ by 0.05 e or more.", "A Bader charge is not an oxidation state: in a salt it's usually smaller, and in an alloy it also counts how the atoms share the space.", "Our own script averages the atoms' charges, and gives any maximum of the density on a bond between two like atoms of a non-metal or metalloid to those atoms.", "Electrons between the atoms, as in an electride, count as an atom's unless the density has a maximum there.", "The remaining notes are on the crystal's structure and ground state.", "r²SCAN can give a metal moments that are too large, or that the real one lacks, and can choose the wrong order."], "structure": {"cell": {"a": 7.462, "b": 3.098, "c": 9.031, "beta": 94.87}, "sites": [["Ti", "2m", 0.3002, 0, 0.1507], ["Ti", "2m", 0.2969, 0, 0.5677], ["Mn", "2n", 0.4209, 0.5, 0.3664], ["In", "1b", 0, 0.5, 0], ["In", "2n", 0.0399, 0.5, 0.3364], ["In", "2n", 0.3552, 0.5, 0.8633]], "relaxed_in": "r²SCAN", "starting_structure": "a calculated one from the Open Quantum Materials Database"}, "values": {"mean_charges_e": {"Ti": 1.07, "Mn": -0.9, "In": -0.5}, "charges_of_unlike_sites_e": {"In1": -0.47, "In2": -0.49, "In3": -0.52}, "mean_basin_volumes_Å3": {"Ti": 12.6, "Mn": 17.5, "In": 24.6}}, "ground_state": {"method": "r²SCAN", "program": "our DFT code", "energy_above_hull_meV_per_atom": 45, "magnetic_order": "antiferromagnetic"}, "run_times": {"this_property": ["Our DFT code, r²SCAN single point with Bader charges (22 atoms, 240 k-points, spin-polarised): 89 s on 16 vCPUs (AMD EPYC)."]}}